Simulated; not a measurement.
{"material": "amorphous Si₅₇Ca₄₃ oxynitride with 31% N", "nominal_atomic_percent": {"Ca": 18.23, "N": 17.86, "O": 39.75, "Si": 24.16}, "how_its_cells_were_made": "The learned potential PET-MAD-S 1.6 cooled 6 melts of about 101 atoms (starting temperature 3600 to 4200 K) at 78 to 92 K/ps, with its pressure corrected to DFT's, to 45% of their starting temperature, and then to 300 K in a few ps. VASP, in r²SCAN+rVV10 without spin, then relaxed each glass's atoms and volume at 0 K. Springs kept the hot anions from pairing. So fast a quench leaves more disorder than a real glass has, and the composition may really crystallise or unmix.", "cell": "Number 1 of 6. One cell's values scatter about the glass's.", "atoms_in_the_cell": {"Ca": 18, "N": 18, "O": 39, "Si": 24}, "structure": {"method": "A learned potential's quench, last relaxed in r²SCAN+rVV10 by our DFT code.", "cubic_cell_side_angstrom": 10.969, "positions_angstrom": {"Ca": [[9.71, 5.62, 6.28], [7.78, 2.16, 0.51], [9.34, 9.58, 2.8], [2.13, 6.86, 4.58], [7.06, 0.94, 4.61], [10.45, 3.04, 8.85], [4.86, 4.41, 4.59], [0.32, 0.79, 0.66], [3.61, 8.45, 8.42], [6.25, 10.85, 8.38], [6.41, 8.22, 10.84], [1.59, 3.21, 5.16], [5.89, 8.57, 5.79], [8.43, 8.39, 8.07], [6.42, 3.15, 7.62], [9.7, 6.7, 0.65], [1.73, 10.36, 3.32], [5.72, 4.72, 1.09]], "N": [[3.55, 2.75, 3.48], [5.82, 7.91, 8.35], [1.23, 4.69, 10.34], [0.84, 1.01, 9.24], [10.36, 10.14, 7.31], [9.5, 1.16, 5.26], [2.38, 9.21, 0.36], [3.24, 2.79, 9.21], [7.61, 10.18, 6.33], [6.13, 1.91, 9.45], [2.62, 0.7, 1.6], [5.07, 10.05, 1.06], [1.94, 3.47, 1.46], [8.41, 2.34, 3.01], [3.7, 0.38, 9.93], [10.64, 4.94, 1.7], [4.64, 2.55, 0.85], [10.51, 9.7, 10.14]], "O": [[3.01, 5.5, 8.41], [8.26, 6.89, 9.88], [7.81, 4.53, 0.03], [1.7, 9.64, 5.82], [6.6, 4.36, 3.24], [3.27, 7.29, 6.56], [1.46, 9.27, 8.76], [8.57, 2.07, 7.69], [0.63, 5.27, 4.39], [10.67, 0.47, 2.91], [8.62, 8.66, 0.91], [5.08, 0.36, 3.59], [3.08, 8.36, 2.73], [3.68, 5.03, 10.82], [10.53, 3.41, 6.48], [7.57, 6.68, 6.71], [4.35, 6.47, 3.95], [6.61, 5.19, 8.78], [9.11, 4.95, 3.92], [5.5, 8.76, 3.47], [5.22, 2.09, 5.54], [0.1, 7.49, 6.41], [2.93, 4.76, 5.85], [0.79, 7.44, 0.06], [0.59, 8.45, 2.48], [5.26, 6.98, 1.46], [9.02, 0.3, 0.66], [2.31, 6.34, 1.72], [10.08, 9.52, 5.01], [9.21, 4.85, 8.58], [5.2, 5.49, 6.81], [2.95, 0.61, 4.92], [10.33, 2.71, 0.14], [4.26, 9.96, 6.73], [7.79, 9.83, 9.68], [2.55, 0.85, 7.36], [7.93, 3.37, 5.49], [7.31, 10.45, 2.88], [10.9, 2.96, 3.64]], "Si": [[0.22, 10.51, 8.75], [2.32, 5.02, 0.8], [4.24, 1.53, 4.36], [8.05, 5.3, 9.6], [4.58, 7.56, 2.79], [10.62, 4.6, 3.31], [7.96, 3.76, 3.79], [9.19, 2.52, 6.28], [1.85, 7.96, 1.55], [3.52, 10.6, 0.57], [3.24, 2.32, 1.83], [5.75, 10.18, 2.57], [0.18, 9.05, 6.2], [2.93, 10.69, 6.29], [9.86, 1.68, 3.59], [4.66, 1.97, 10.22], [2.76, 4.37, 9.55], [0.37, 3.82, 0.68], [1.04, 8.85, 10.33], [9.19, 10.59, 6.05], [3.55, 5.77, 6.91], [6.3, 6.44, 7.72], [8.91, 9.89, 10.84], [2.51, 1.24, 8.98]]}}, "density": {"method": "The volume that VASP's r²SCAN+rVV10 gave after the learned potential's quench.", "known_error": "It was 4% from the measured density (root mean square) in 45 oxide glasses and dense films.", "g_per_cm3": 2.86}, "thermal_conductivity": {"method": "Calculated by the harmonic theory of Allen and Feldman, in r²SCAN+rVV10 without spin, by our plane-wave PAW DFT code. That relaxed the cell's atoms again at its volume, to 0.003 eV/Å, and found its force constants by perturbation theory, at 500 eV and Γ. They were interpolated to 4×4×4 wavevectors, with the long-ranged forces of the Born charges. A mode's diffusivity sums its couplings to the others by the heat flux, and we gave that sum's delta function a Gaussian's standard deviation of 1.3 meV, which is four spacings of the lower half of the modes. The modes have Bose–Einstein statistics, and the structure is frozen at every temperature. Anharmonicity, the long free paths of sound waves, any electrons' heat and a film's interfaces are left out.", "known_error": "It usually reads low, and it failed its check on films. For about 55 bulk oxide glasses at room temperature, it gave a median 0.8 of the measured value, and 0.65 to 1.1 for eight in ten. About a quarter of those were measured as diffusivities, which we multiplied by our own heat capacities. For 19 oxide and nitride films the median was 0.8 too, but that range was 0.5 to 1.6, and it predicted the changes between one laboratory's films no better than assuming none. In–Zn and In–Ga–Zn oxides read 0.45 to 0.75, and no oxide of Hf or Zr could be checked. Other temperatures are nearly unchecked, and the cold values can be much lower still, as Si₃N₄'s was at 100 K.", "at_300_k_w_per_m_k": 0.83, "along_x_y_and_z_at_300_k_w_per_m_k": [0.776, 0.864, 0.849], "by_temperature_w_per_m_k": {"100 K": 0.438, "150 K": 0.599, "200 K": 0.705, "250 K": 0.777, "300 K": 0.83, "400 K": 0.899, "500 K": 0.941, "600 K": 0.968}}, "dielectric_response": {"method": "Perturbation theory in r²SCAN+rVV10 by our DFT code, on a shifted 2×2×2 mesh, with the ions' part from the harmonic modes at Γ. One soft mode can dominate that part in a cell.", "known_error": "These weren't themselves checked against measurements. In 356 oxide cells both constants were a median 2% above those of a method in VASP, whose static constant erred by about 25% against measured oxides. That one was 1.6 to 1.8 times too high for five of nine films with much La or Zr, and only 0.4 to 0.6 of the four highest measured constants, those of Nb₂O₅, SrTa₂O₆, LaLuO₃ and a bismuth borate.", "electronic_dielectric_constant": 3.12, "static_dielectric_constant": 10.1, "mean_born_charges_e": {"Ca": 2.38, "N": -2.23, "O": -1.9, "Si": 2.97}}, "run_times": ["r²SCAN+rVV10 relaxation, perturbation theory with a field and Allen–Feldman sums in our DFT code (99 atoms): 524 s on 16 vCPUs (AMD EPYC)."]}